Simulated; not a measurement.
{"formula": "SrF", "space_group": "P4/nmm", "property": "relaxed structure and formation energy", "method": {"name": "r²SCAN+rVV10", "program": "dft", "known_error": "On layered crystals in our tests, it missed measured formation enthalpies by 0.08 eV per atom and volumes by 1.9% on average; but in 131 F-rich crystals, r²SCAN+rVV10, mostly without a U, made every volume smaller than the measured one, by 6% on average. Its competing phases and elements may have used any of our builds. Put on one zero, their energies agreed within 0.13 meV per atom in nine of ten, but about one magnetic run in fifty ended in another state."}, "notes": ["A learned potential took the relaxation's first steps, and DFT finished it. No distortion of lower symmetry was looked for, except any that an order of spins or orbitals brings, so the crystal may be unstable against one.", "The states at the Fermi level are averaged over about 0.1 eV.", "The formation energy is relative to fcc Sr (ferromagnetic in r²SCAN+rVV10, unlike the real metal; the moments lower that metal by about 8 meV per Sr atom) and F₂ molecules.", "Without a U, r²SCAN+rVV10 can turn an insulating oxide or halide with moments into a metal."], "caution": "Some of these results are doubtful; see the notes after them.", "values": {"formation_energy_eV_per_atom": -3.177, "cohesive_energy_eV_per_atom": 4.59, "band_gap_eV": 0.0, "states_at_fermi_level_per_eV_per_atom": 0.21, "unenhanced_sommerfeld_coefficient_mJ_per_K2_per_mol_of_atoms": 0.5, "density_g_per_cm3": 3.34, "volume_Å3_per_atom": 26.51, "magnetic_order": "antiferromagnetic", "kind_of_order_is_decided_in_this_method": true, "net_moment_μB_per_formula_unit": 0.0, "dimensions_of_bonding": 2, "is_polar": false, "nearest_neighbours_Å": {"Sr–F": 2.48}, "neighbours": {"Sr": "4 F at 2.48 Å [SrF₄, all to one side, with angles of 72 and 113°]", "F": "4 Sr at 2.48 Å"}, "energy_above_hull_meV_per_atom": null}, "structure": {"origin_choice": 2, "cell": {"a": 4.145, "c": 6.172}, "sites": [["Sr", "2c", 0.25, 0.25, 0.2209], ["F", "2a", 0.75, 0.25, 0]], "relaxed_in": "r²SCAN+rVV10", "before_relaxation": {"source": "a calculated one from the Alexandria database", "space_group": "P4/nmm", "origin_choice": 2, "cell": {"a": 4.229, "c": 6.151}, "sites": [["Sr", "2c", 0.25, 0.25, 0.2232], ["F", "2a", 0.75, 0.25, 0]]}}, "notes_on_the_results": {"notes": ["The energy above the hull has no value, since the competing phases weren't searched for spins that no one atom holds, which could lower them too. Nor were the elements, so the formation energy may be too low. The crystal's state without spin lies at least 41 meV per atom above the hull, by our list of measured and predicted phases in the same method, and perhaps much more.", "Through its 4 F, Sr shares edges with 4 Sr, and corners with 4 Sr (Sr–F–Sr 113°).", "The strongest bonds, judged by their lengths, form layers, and the shortest contact between those is Sr–Sr at 4.52 Å.", "The spin density's absolute value adds up to 0.38 μB per formula unit, and the moments within atomic spheres, without their signs, to 0.01. Before it's relaxed, this state lies 5.9 meV per atom below the one without spin, and 6.1 on a finer k-mesh. Another pattern of the spins is too close in energy to rank, so the pattern is in doubt, and with it the bands near the Fermi level. DFT often gives a metal weak moments that the real one lacks, so this one's may not be real.", "It has no gap, as the valence and conduction bands overlap, by at least 0.36 eV.", "The Sr–Sr contact of 4.52 Å isn't counted as a bond, but is at most 5% longer than the bonds in Sr metal, so the crystal's bonding may well be three-dimensional after all."]}, "run_times": {"relaxation_and_ground_state": ["The learned potential PET-MAD, first guess at the structure, which DFT may not use (4 atoms): 15 s on 4 vCPUs (AMD EPYC).", "r²SCAN+rVV10 single point, 3 runs (4 atoms): from 4 s (245 k-points, light settings) to 5 s (245 k-points, spin-polarised, light settings) on 4 vCPUs (AMD EPYC), summing to 14 s.", "r²SCAN+rVV10 relaxation, 2 runs (4 atoms): 9 s (2,016 k-points, 4 steps) and 11 s (392 k-points, spin-polarised, 7 steps) on 16 vCPUs (AMD EPYC).", "r²SCAN+rVV10 single point, 24 runs: from 4 s (4 atoms, 256 k-points, light settings) to 2.7 min (4 atoms, 4,500 k-points, spin-polarised) on 4 vCPUs (Intel Xeon), summing to 13 min.", "r²SCAN+rVV10 relaxation (4 atoms, 2,028 k-points, spin-polarised, 6 steps): 1.8 min on 4 vCPUs (Intel Xeon).", "r²SCAN+rVV10 single point with band energies, 3 runs (4 atoms, 2,028 k-points, spin-polarised): from 75 s (bands at 13 k-points) to 4.8 min (bands at 613 k-points) on 4 vCPUs (Intel Xeon), summing to 9.6 min.", "Together these used 1.8 vCPU-hours."]}}